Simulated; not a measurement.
{"formula": "LiNbO2", "space_group": "P6_3/mmc", "property": "electric field gradients and quadrupole couplings", "method": {"name": "r²SCAN", "program": "dft", "known_error": "In our tests on 74 crystals, 83 quadrupole couplings of various elements lay typically 10% from the measured ones, and within 25% four times in five, though small ones can be far off."}, "notes": ["The gradients are for atoms at rest. Vzz is the tensor's principal value of largest size. A coupling is the size of eQVzz/h, for the isotope's tabulated quadrupole moment Q (Stone, IAEA, INDC(NDS)-0833, 2021).", "The remaining notes are on the crystal's structure and ground state.", "The gap in r²SCAN is typically 20 to 30% too narrow, by our tests."], "structure": {"cell": {"a": 2.903, "c": 10.436}, "sites": [["Li", "2a", 0, 0, 0], ["Nb", "2c", "1/3", "2/3", 0.25], ["O", "4f", "1/3", "2/3", 0.6232]], "relaxed_in": "r²SCAN", "starting_structure": "a measured one from the Crystallography Open Database"}, "values": {"sites": {"Li": {"Vzz_1e21_V_per_m2": 0.032, "asymmetry": 0.0, "isotope": "7Li", "quadrupole_coupling_size_MHz": 0.031, "highest_NQR_line_MHz": 0.016}, "Nb": {"Vzz_1e21_V_per_m2": 3.26, "asymmetry": 0.0, "Vzz_axis": "along c", "isotope": "93Nb", "quadrupole_coupling_size_MHz": 25.2, "highest_NQR_line_MHz": 4.21}, "O": {"Vzz_1e21_V_per_m2": -1.78, "asymmetry": 0.0, "isotope": "17O", "quadrupole_coupling_size_MHz": 1.1, "highest_NQR_line_MHz": 0.33}}}, "ground_state": {"method": "r²SCAN", "program": "dft", "energy_above_hull_meV_per_atom": 0, "magnetic_order": "none"}, "notes_on_the_results": {"notes": ["By Löwdin's projections, Nb's d orbitals hold 3.74 electrons, and dxy + dx²−y² − (dxz + dyz)/2 − dz² is +0.20, with z along the axis of Vzz. These counts move charge from anions to cations, so they compare only between sites with like neighbours, and to about 0.03 electron. A positive imbalance makes Vzz more positive, but uneven p orbitals, which aren't counted, often outweigh it."]}, "run_times": {"this_property": ["r²SCAN single point with electric field gradients (8 atoms, 676 k-points): 3 s on 4 vCPUs (AMD EPYC).", "r²SCAN single point (8 atoms, 676 k-points): 4 s on 4 vCPUs (AMD EPYC).", "Together these used 28 vCPU-seconds."]}}